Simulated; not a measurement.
{"formula": "ScMnPdPt", "space_group": "Pmmm", "property": "magnetic ground state among collinear orders", "method": {"name": "r²SCAN", "program": "dft", "known_error": "On metals of V to Ni other than oxides and halides in our tests, it told rightly whether a magnet has a net moment or is an antiferromagnet in 82 of 96, made strong magnets' net moments 14% too large on average, and gave moments to 13 of 22 that have no magnetic order. Its competing phases and elements may have used any of our builds. Put on one zero, their energies agreed within 0.13 meV per atom in nine of ten, but about one magnetic run in fifty ended in another state."}, "notes": ["The moments are spins alone, and a site's is that within a sphere whose radius is about 0.4 of its atom's shortest bond.", "The values with spin–orbit coupling rest on a further run, with no atom moved and the spins started along c. All the others leave it out.", "Plain r²SCAN's moments in the antiferromagnetic metals that we tested were about right where the measured ones are large, but 1 to 2 μB too high where those are about 2 μB or less. Plain r²SCAN also gives moments, small or large, to many metals that have no magnetic order."], "caution": "Some of these results are doubtful; see the notes after them.", "structure": {"cell": {"a": 3.539, "b": 4.257, "c": 4.269}, "sites": [["Sc", "1a", 0, 0, 0], ["Mn", "1g", 0, 0.5, 0.5], ["Pd", "1f", 0.5, 0.5, 0], ["Pt", "1d", 0.5, 0, 0.5]], "relaxed_in": "r²SCAN", "starting_structure": "a calculated one from the Alexandria database"}, "values": {"magnetic_order": "antiferromagnetic", "kind_of_order_is_decided_in_this_method": true, "net_moment_μB_per_formula_unit": 0.0, "site_moments_μB": {"Mn": [4.06, -4.06]}, "with_spin_orbit": {"sizes_of_spin_moments_μB": {"Mn": 4.05}}, "without_it_on_the_same_k_points": {"sizes_of_spin_moments_μB": {"Mn": 4.06}}, "list_of_orders": [{"order": "the ground state's order (spins opposed in none of the Mn–Mn pairs at 3.58 Å and all at 4.24 Å)", "energy_meV_per_magnetic_atom": -54}, {"order": "spins opposed in none of the Mn–Mn pairs at 3.58 Å and half at 4.24 Å", "energy_meV_per_magnetic_atom": -23}, {"order": "parallel spins", "energy_meV_per_magnetic_atom": 0}, {"order": "spins opposed in half of the Mn–Mn pairs at 3.58 Å and all at 4.24 Å", "energy_meV_per_magnetic_atom": 69}, {"order": "spins opposed in all of the Mn–Mn pairs at 3.58 Å and none at 4.24 Å", "energy_meV_per_magnetic_atom": 73}]}, "ground_state": {"method": "r²SCAN", "program": "dft", "energy_above_hull_meV_per_atom": 37}, "notes_on_the_results": {"notes": ["By their coarse meshes of k-points, the list's energies can be several meV off.", "Spins are parallel out to 3.54 Å, and opposed in all of the Mn–Mn pairs at 4.26 Å and in all at 5.54 Å. The spins form alternating (011) layers, 3.0 Å apart.", "This is the lowest state found from nine collinear starts. The list's distances and energies, per Mn, are from rougher runs with fewer k-points, on the structure relaxed from parallel spins. With the two compared states relaxed and with the full k-points, this state lies 55 meV per Mn below parallel spins. The list leaves out further states, from +3.6 up."]}}